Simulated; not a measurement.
{"formula": "YMg6Ag2", "space_group": "P4/mmm", "property": "optical response and colour of a metal", "method": {"name": "r²SCAN", "program": "dft", "known_error": "In our tests on 21 metals, its reflectance near 633 nm missed the measured one by 4 percentage points in the median, but by 19 to 28 in copper, TiN and AuAl₂, and in an earlier test by 38 in VN."}, "notes": ["The spectrum is that of independent particles, without local fields or spin–orbit coupling. The free electrons' damping isn't calculated, but taken as 0.1 eV. The transitions between bands are smeared by 0.1 eV, and their lifetimes, which would smooth peaks and dips, are left out.", "A reflectance is a flat surface's at normal incidence, and the colour is that of its mirror reflection in daylight. They and ε are means over polarisations. The film is free-standing and has that mean ε, and the sunlight is AM1.5G. The sphere is far smaller than the wavelength, and a value for a range is a mean over photon energy.", "r²SCAN puts the filled d bands of Ag too high, so any transitions from them begin too low, in a true metal by some tenths of an eV.", "The lowest plasmon is taken as the first energy at which ε₁ rises through zero with an ε₂ under 2, or under 5 if that zero is sharp. The strongest peak of energy loss can lie far higher. Over 8 eV ε₁ often grazes zero, so the plasmon can be many eV wide, and another zero could have counted. Its energy hasn't been tested against measurement."], "values": {"unscreened_plasma_energy_of_free_electrons_eV": 6.25, "least_unscreened_plasma_energy_over_polarisations_eV": 5.47, "polarisation_of_plasmon_and_onset": "across c", "lowest_plasmon_eV": 10.6, "interband_onset_eV": null, "reflectance_percent": {"450 nm": 83, "550 nm": 80, "633 nm": 77, "650 nm": 76}, "permittivity_at_633_nm": {"ε1": -21, "ε2": 20}, "interband_ε2": {"0.5 eV": 83, "0.75 eV": 34, "1 eV": 24, "1.25 eV": 30, "1.5 eV": 30, "2 eV": 19, "3 eV": 4.2, "5 eV": 1.9}, "plasmonic_quality_−ε1/ε2_at_633_nm": 1.0, "colour_CIELAB": {"L*": 92, "a*": -1, "b*": -2, "C*": 3}, "sunlight_absorbed_by_an_opaque_piece_percent": 20, "daylight_through_a_10_nm_film_percent": 21, "width_of_hyperbolic_range_eV": 0.0, "absorption_of_a_small_sphere_in_water_um2_per_um3": {"400 to 700 nm": 10, "700 to 1350 nm": 3.1}, "mean_interband_ε2_from_800_to_2500_nm": 35}, "structure": {"cell": {"a": 4.322, "c": 10.752}, "sites": [["Y", "1a", 0, 0, 0], ["Mg", "1b", 0, 0, 0.5], ["Mg", "1d", 0.5, 0.5, 0.5], ["Mg", "4i", 0, 0.5, 0.2804], ["Ag", "2h", 0.5, 0.5, 0.1233]], "relaxed_in": "r²SCAN", "starting_structure": "a calculated one from the Alexandria database"}, "ground_state": {"method": "r²SCAN", "program": "dft", "energy_above_hull_meV_per_atom": 55, "magnetic_order": "none"}, "notes_on_the_results": {"notes": ["The free electrons' plasma energy is 6.25 eV (6.6 across c and 5.5 along c). The plasmon is given for light polarised across c, where the crystal conducts best. With the transitions between bands, the lowest plasmon lies at 10.60 eV, where that polarisation's ε₁ rises through zero and ε₂, with the free electrons' part, is 0.41.", "For light polarised across c, the ε₂ of the transitions between bands is already over 1 at 0.3 eV, the lowest energy that is looked at, so no onset is given. A clear window, in which it stays under 1 just above the plasmon, is looked for only where the plasmon lies under 5 eV.", "Between 0.5 and 5 eV, a small sphere of it in water absorbs with its most prominent peak at 4.43 eV, where its cross-section for each volume is 243 μm² per μm³ and ε is −3.2 + 1.7i for the polarisation that absorbs most. The sphere's plasmon needs ε₁ near −3.5 and a small ε₂."]}, "run_times": {"this_property": ["r²SCAN single point with independent-particle optics (9 atoms, 294 k-points, 147-point k-mesh for the optics, 120 bands, k·p interpolation between the k-points): 59 s on 4 vCPUs (AMD EPYC)."]}}